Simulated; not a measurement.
{"property": "core-level binding energies and their shifts (XPS)", "surface": "bare TiN(100)", "species": "HfCl4 (hafnium tetrachloride), adsorbed whole. Its Hf is bonded to 1 N of the surface; 4 of its Cl are each bonded to 1 Ti of the surface.", "structure_from": "r²SCAN+rVV10 in our DFT code relaxed it, after a search with a learned potential. It's the lowest structure found in which the adsorbate stays whole, and its reactions, which may lead lower, weren't searched for. In that functional it lies at -3.67 eV from the clean slab and the free adsorbate.", "series": ["Core levels after adsorption of compounds of Hf on bare TiN(100), changing the ligands", "Core levels after adsorption of the compounds MCl4 on bare TiN(100), changing the central atom M", "Core levels after adsorption of HfCl4 on the bare (100) faces of cubic nitrides and carbides, changing the compound", "Core levels after adsorption of HfCl4 on the metals, nitrides and oxides that meet in selective deposition, changing the surface"], "slab": "The slab was cut from the bulk crystal, with 4 atomic layers. The lowest 2 are held at the bulk's places. Here its cell has 52 Ti, 52 N, Hf and 4 Cl in all, on 1.16 nm², which makes 0.86 of the added species per nm².", "definition": "A binding energy is the energy that takes one electron out of that atom's core shell, with the other electrons relaxed and the nuclei held, as in the main line of an X-ray photoelectron spectrum (XPS). It counts from the Fermi level. For a shift from a gas, the clean face's work function is added. A shift is this line less the other, so that a positive one is a higher binding energy. Its initial-state part is the change in the depth of the shell's Kohn–Sham level without a hole, and its final-state part is the rest, which is negative where the hole is better screened. Satellites, multiplets and vibrations are left out.", "method": "Plane-wave PAW DFT in VASP 6.6.1, in r²SCAN, RPBE and PBEsol, all on that one structure, with a cutoff of 450 eV, real-space projectors, Gaussian smearing of 0.15 eV, a Γ-centred 3×3 mesh, and the Coulomb kernel cut off across the vacuum. The PAW files are Ti_sv, N_GW, Hf_sv_GW and Cl_GW. Each energy is the difference of two self-consistent total energies, with and without the hole (ΔSCF). The hole is spherical and has no spin, and the rest of the core is frozen. The runs have no spin. The electron goes to the Fermi level. Our own classical correction, for a charge and its mirror image with the calculated dipole, takes out the repulsion of the hole's periodic images. Charges are Bader's, from critic2, and count the hole's own. They're only a rough guide to a shift, since a hole makes its atom's basin swell, and the border between two atoms of one element moves easily. So a species' gain of Bader electrons overstates what the hole draws from the slab, most of all where its atom is bonded to the surface. A bond here is a distance within about 0.4 Å of the sum of two covalent radii.", "scale": "The calculation gives only differences, so each functional is made to match one measured line of each element, which no shift depends on: Hf 4f7/2 at 14.2 eV from the Fermi level in hafnium (as given by the X-Ray Data Booklet); Cl 2p3/2 at 207.39 eV in HCl gas (as given by Beach, 1985); Ti 2p3/2 at 453.8 eV from the Fermi level in titanium (as given by the X-Ray Data Booklet); N 1s at 405.52 eV in NH3 gas (as given by Jana and Herbert, 2023).", "known_errors": "Our lab check was on faces of metals, clean and with atoms or small molecules. r²SCAN missed 19 measured shifts of the substrate's own top atoms by 0.07 eV on average, or 20% of their mean size (RPBE by 0.06 eV and PBEsol by 0.06 eV), and by 0.1 at most, and had the right sign in 15 of the 15 of 0.2 eV or more. It missed 34 binding energies by 0.20 eV on average, or 0.05% (RPBE by 0.26 eV and PBEsol by 0.27 eV), and by 0.7 at most. In a change of those from one species or surface to another it missed by 0.29 eV, or 23% of the changes' mean size. That met our own marks. It had no case like this one, with such a species on this sort of substrate, so these values' errors may be larger. A transition metal's own line in a compound is less sure: r²SCAN missed 6 measured shifts of Ti, Cr, Fe and Co between gases by 0.45 eV on average, or 18% (HSE06 by 0.30 eV). The scale of Hf and Ti is set in a metallic crystal, and carries over to other materials less well. On such scales r²SCAN's binding energies of gases were off from measurements by -0.1 to +0.1 eV for Sn, -1.2 to -0.3 eV for Ti, -1.1 to -0.3 eV for Cr, +0.3 to +0.4 eV for Fe and +0.2 to +0.9 eV for Co (at most 0.3%), and no other element was tested. A distance between such a line and another element's has that error too, and shifts between like compounds should be surer. On the molecules by which we chose the PAW files, r²SCAN's shifts differed on average from those of all-electron PySCF, whose whole core relaxes, by 0.04 eV for Hf (2%; 3 molecules; 0.25 eV in the final-state part alone), 0.09 eV for Cl (3%; 7 molecules; 0.03 eV in the final-state part alone), 0.09 eV for Ti (3%; 3 molecules; 0.10 eV in the final-state part alone) and 0.04 eV for N (1%; 8 molecules; 0.02 eV in the final-state part alone). In tests on Al, Cu or Ru, a line moved by 0.02 eV on average and 0.07 at most with the holes twice as far apart, at the same coverage (6 holes, in PBEsol); by 0.01 eV on average and 0.02 at most with a finer k-mesh (6 holes, in PBEsol); by 0.04 eV on average and 0.14 at most with a cutoff of 600 eV and exact projectors (6 holes, in r²SCAN). At the top of a tall species the holes' distance moved one by 0.11 eV. No thicker slab of a metal was tested. No shift of a surface species from a free molecule was checked against measurements, and such a one also has the error of the face's vacuum level. The lines are for this coverage, and include the field of the species in the other cells. In three PBEsol tests outside metals, a quarter of the coverage moved a line by 0.14 to 0.37 eV, or 14 to 27% of the species' change to the vacuum level. A line also depends on its structure: bonds 0.02 Å shorter moved one molecule's Hf 4f by 0.22 eV.", "substrate": {"about": "Its own lines are of a hole in a supercell of 128 atoms of the bulk crystal, at the slab's calculated lattice. The scales' crystals have lattices of their own, so even a pure metal's line can differ a little from the one that sets its scale.", "binding_energy_eV": {"Ti 2p3/2": {"r²SCAN": 454.73, "RPBE": 454.75, "PBEsol": 454.76}, "N 1s": {"r²SCAN": 397.22, "RPBE": 397.22, "PBEsol": 397.43}}, "clean_face's_work_function_eV": {"r²SCAN": 2.71, "RPBE": 2.63, "PBEsol": 2.91}, "work_function_with_the_species_in_r²SCAN_eV": 3.64}, "lines": [{"line": "Hf 4f7/2", "atom": "Hf1", "which_is": "Hf in HfCl4, bonded to 4 Cl, and to N of the surface", "atoms_like_it_with_itself": 1, "bond_lengths_ang": {"Cl": [2.45, 2.45, 2.45, 2.45], "surface N": [2.02]}, "height_over_the_clean_face's_outermost_heavy_atom_ang": 2.2, "binding_energy_eV": {"r²SCAN": 16.02, "RPBE": 15.83, "PBEsol": 15.74}, "shifts": [{"from": "free HfCl4's Hf bonded to 4 Cl", "eV": {"r²SCAN": -5.54, "RPBE": -5.46, "PBEsol": -5.24}, "initial-state_part_in_r²SCAN_eV": -2.28, "final-state_part_in_r²SCAN_eV": -3.26}], "in_r²SCAN": {"bader_charge_without_and_with_the_hole_e": [2.15, 1.87], "species'_gain_of_bader_electrons_with_the_hole": 1.15, "correction_for_the_hole's_images_already_included_eV": 0.0}}, {"line": "Cl 2p3/2", "atom": "Cl2", "which_is": "Cl in HfCl4, bonded to Hf, and to Ti of the surface", "atoms_like_it_with_itself": 4, "bond_lengths_ang": {"Hf": [2.45], "surface Ti": [2.61]}, "height_over_the_clean_face's_outermost_heavy_atom_ang": 2.5, "binding_energy_eV": {"r²SCAN": 199.68, "RPBE": 199.61, "PBEsol": 199.58}, "shifts": [{"from": "free HfCl4's Cl bonded to Hf", "eV": {"r²SCAN": -3.74, "RPBE": -3.79, "PBEsol": -3.65}, "initial-state_part_in_r²SCAN_eV": -1.54, "final-state_part_in_r²SCAN_eV": -2.2}], "in_r²SCAN": {"bader_charge_without_and_with_the_hole_e": [-0.69, -0.05], "species'_gain_of_bader_electrons_with_the_hole": 0.6, "correction_for_the_hole's_images_already_included_eV": -0.03}}, {"line": "Ti 2p3/2", "atom": "Ti3", "which_is": "surface Ti bonded to 5 N, and to Cl of the species", "atoms_like_it_with_itself": 4, "bond_lengths_ang": {"N": [2.04, 2.08, 2.13, 2.14, 2.23], "species Cl": [2.61]}, "height_over_the_clean_face's_outermost_heavy_atom_ang": -0.1, "binding_energy_eV": {"r²SCAN": 454.77, "RPBE": 454.78, "PBEsol": 454.78}, "shifts": [{"from": "the substrate's own line", "eV": {"r²SCAN": 0.04, "RPBE": 0.02, "PBEsol": 0.03}, "initial-state_part_in_r²SCAN_eV": 0.11, "final-state_part_in_r²SCAN_eV": -0.07}], "in_r²SCAN": {"bader_charge_without_and_with_the_hole_e": [1.8, 1.42], "correction_for_the_hole's_images_already_included_eV": 0.0}}, {"line": "N 1s", "atom": "N4", "which_is": "surface N bonded to 5 Ti, and to Hf of the species", "atoms_like_it_with_itself": 1, "bond_lengths_ang": {"Ti": [2.1, 2.23, 2.23, 2.23, 2.23], "species Hf": [2.02]}, "height_over_the_clean_face's_outermost_heavy_atom_ang": 0.1, "binding_energy_eV": {"r²SCAN": 397.74, "RPBE": 397.7, "PBEsol": 397.89}, "shifts": [{"from": "the substrate's own line", "eV": {"r²SCAN": 0.52, "RPBE": 0.48, "PBEsol": 0.46}, "initial-state_part_in_r²SCAN_eV": 0.41, "final-state_part_in_r²SCAN_eV": 0.11}], "in_r²SCAN": {"bader_charge_without_and_with_the_hole_e": [-1.85, -1.53], "correction_for_the_hole's_images_already_included_eV": 0.0}}], "agreement_of_the_functionals": {"shifts_whose_sign_they_agree_on": 3, "shifts_whose_sign_they_disagree_on": 0, "other_shifts_within_0.1_eV_of_zero_in_one_or_more": 1, "their_mean_span": "0.13 eV, or 5% of the shifts' mean size"}, "clean_face's_top_atoms'_binding_energies_in_r²SCAN_eV": ["N bonded to 5 Ti, 0.0 Å deep: 396.83", "Ti bonded to 5 N, 0.2 Å deep: 454.80", "N bonded to 6 Ti, 2.2 Å deep: 397.44", "Ti bonded to 6 N, 2.2 Å deep: 454.55"], "structure": {"about": "In Å, with z along the outward normal. The atoms with lines are numbered, and the rest of the species and the slab's nearest atoms follow.", "cell_ang": [[10.77, 0.0, 0.0], [0.0, 10.77, 0.0], [0.0, 0.0, 19.0]], "atoms": ["Hf1 0.00 0.00 0.00", "Cl2 2.37 0.47 0.39", "Ti3 -0.43 2.18 -2.21", "N4 0.00 0.00 -2.02", "Cl -2.37 -0.47 0.39", "Cl -0.47 2.37 0.39", "Cl 0.47 -2.37 0.39", "N -0.84 4.18 -2.21", "N -0.41 2.06 -4.29", "Ti 0.00 0.00 -4.12", "N 1.67 2.51 -2.21", "N -2.51 1.67 -2.21", "Ti 2.18 0.43 -2.21", "Ti -2.18 -0.43 -2.21", "Ti 0.43 -2.18 -2.21", "Ti -0.83 4.12 -4.33", "Ti 1.26 4.58 -2.33", "Ti -2.92 3.73 -2.33", "Ti 1.64 2.46 -4.32", "Ti -2.46 1.64 -4.32", "N -1.67 -2.51 -2.21", "N 2.51 -1.67 -2.21", "N 2.06 0.41 -4.29", "N -2.06 -0.41 -4.29", "N 0.41 -2.06 -4.29", "N 4.18 0.84 -2.21", "N -4.18 -0.84 -2.21", "N 0.84 -4.18 -2.21", "N 1.24 4.56 -4.31", "N -2.90 3.73 -4.31"]}, "run_times": ["the ground state of a slab in VASP, in PBEsol and then RPBE and then r²SCAN (109 atoms): 3,549 s on 16 vCPUs (AMD EPYC).", "a core hole of a slab in VASP, in PBEsol and then RPBE and then r²SCAN, 4 runs (109 atoms): 2,157 to 5,477 s each on 16 vCPUs (AMD EPYC, Intel Xeon)."]}